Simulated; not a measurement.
{"formula": "FeCoNi2", "space_group": "Cmmm", "property": "Bader charges", "method": {"name": "r²SCAN, with Bader's analysis of the density", "program": "our DFT code", "known_error": "In our tests on over 100 crystals, our DFT code's and VASP's mean charges of an element differed by 0.01 e in the median, and by about 0.3 e at most, in perchlorates, where our DFT code's match a calculation with all the electrons."}, "notes": ["A Bader charge is not an oxidation state: in a salt it's usually smaller, and in an alloy it also counts how the atoms share the space.", "Our own script averages the atoms' charges, and gives any maximum of the density on a bond between two like atoms of a non-metal or metalloid to those atoms.", "Electrons between the atoms, as in an electride, count as an atom's unless the density has a maximum there.", "The remaining notes are on the crystal's structure and ground state.", "r²SCAN puts the magnetic metals Cr, Fe and Co too low in energy beside many of their compounds, so one that has been made can seem unstable, most of all where that element is among its competing phases.", "r²SCAN can give a metal moments that are too large, or that the real one lacks, and can choose the wrong order."], "caution": "The crystal's structure or ground state is in some doubt; see the notes after the results.", "structure": {"cell": {"a": 4.949, "b": 7.123, "c": 2.475}, "sites": [["Fe", "2a", 0, 0, 0], ["Co", "2b", 0.5, 0, 0], ["Ni", "4f", 0.25, 0.25, 0.5]], "relaxed_in": "r²SCAN", "starting_structure": "a calculated one from the Alexandria database"}, "values": {"mean_charges_e": {"Fe": 0.38, "Co": 0.1, "Ni": -0.24}, "mean_basin_volumes_Å3": {"Fe": 10.3, "Co": 10.8, "Ni": 11.2}}, "ground_state": {"method": "r²SCAN", "program": "our DFT code", "energy_above_hull_meV_per_atom": 46, "magnetic_order": "ferromagnetic"}, "notes_on_the_results": {"notes": ["The remaining notes are on the crystal's structure and ground state.", "Another structure of this formula, one from Alexandria in space group P4/mmm, lies 23 meV per atom below the crystal."]}, "run_times": {"this_property": ["Our DFT code, r²SCAN single point with Bader charges (4 atoms, 4,800 k-points, spin-polarised): 44 s on 16 vCPUs (Intel Xeon)."]}}